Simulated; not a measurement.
{"formula": "NaAg2Br2Cl", "space_group": "Cmc2_1", "property": "band gap", "method": {"name": "HSE06, without phonons or spin–orbit coupling, but for the values that name the coupling", "program": "dft", "known_error": "In our tests on 80 compounds of Cu or Ag, HSE06 missed the measured gap by 0.35 eV on average, and was usually too narrow."}, "values": {"band_gap_eV": 3.28, "gap_type": "direct", "valence_top_at": "Γ", "conduction_bottom_at": "Γ", "least_direct_gap_eV": 3.28, "band_gap_with_spin_orbit_eV": 3.24}, "structure": {"cell": {"a": 12.915, "b": 7.755, "c": 7.075}, "sites": [["Na", "4a", 0, 0.1629, 0], ["Ag", "8b", 0.1641, 0.3246, 0.4705], ["Br", "8b", 0.1681, 0.3475, 0.8517], ["Cl", "4a", 0, 0.1575, 0.3726]], "relaxed_in": "r²SCAN+rVV10", "starting_structure": "a calculated one from the Alexandria database"}, "ground_state": {"method": "r²SCAN+rVV10", "program": "dft", "energy_above_hull_meV_per_atom": 116, "band_gap_eV": 2.3, "magnetic_order": "none"}, "notes_on_the_results": {"notes": ["The gap with spin–orbit coupling is HSE06's, less the 0.04 eV that the coupling takes from the gap in r²SCAN on this structure."]}, "run_times": {"this_property": ["HSE06 single point with band energies (12 atoms, 36 k-points, bands at 4 k-points): 22 s on 16 vCPUs (AMD EPYC).", "r²SCAN single point, 2 runs (12 atoms): 11 s (36 k-points) and 39 s (120 k-points) on 4 vCPUs (Intel Xeon).", "r²SCAN single point with band energies (12 atoms, 36 k-points, bands at 51 k-points): 9 s on 16 vCPUs (Intel Xeon).", "r²SCAN single point with band energies (12 atoms, 36 k-points, bands at 4 k-points): 9 s on 4 vCPUs (Intel Xeon).", "r²SCAN+SOC single point with band energies (12 atoms, 36 k-points, with a search for the band edges over many further k-points): 91 s on 16 vCPUs (Intel Xeon).", "Together these used 36 vCPU-minutes.", "Of these, the runs added for a study of the band edges with spin–orbit coupling (methods run: r²SCAN, r²SCAN+SOC) used 31 vCPU-minutes.", "A calculation may also rest on runs that weren't added for it."]}}